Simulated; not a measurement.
{"material": "amorphous Ge₂₇As₁₉Se₅₄", "family": "selector and phase-change alloys", "design": {"base": "Se", "second": "Ge", "second_percent": 27, "third": "As", "third_percent": 19, "fourth": null, "fourth_percent": 0}, "nominal_atomic_percent": {"As": 19.0, "Ge": 27.0, "Se": 54.0}, "method": "A learned potential (a NEP) cooled 6 melts of about 100 atoms (starting temperature 1200 K) at 0.7 K/ps, under 0.3 GPa, and another, PET-MAD, annealed them. r²SCAN+rVV10 then relaxed each glass's atoms and volume at 0 K. The melts were cooled under a load, which was chosen to bring six trial glasses near their measured densities. So fast a quench leaves more disorder than a real glass has, and the composition may really crystallise or unmix. VASP then calculated the cells in r²SCAN+rVV10 at one k-point, without spin. A cell counts as relaxed if no force is over 0.15 eV/Å. A learned potential proposes how the ions follow a strain or a field, and directions in which it slides are pinned. That can leave one cell's modulus a fifth too high. The moduli are Voigt's averages, an upper bound. Neighbours are counted within 0.4 Å of the sum of their covalent radii but not across four-membered rings, and their means are over the atoms. The mean bond length averages each kind of bond's median. The formation energy is from the elements' crystals and molecules, whose runs had their own cutoff and k-meshes, with no correction. The electrons' responses are plain r²SCAN's. The spectrum is of independent electrons on a finer mesh, with the empty bands raised by HSE06's shift. Tauc's line is fitted where α is 100,000 to 400,000 per cm. The index is at 1550 nm, from that spectrum alone. The index leaves out the defects' absorption, below the Tauc gap or under 0.25 eV in r²SCAN. A nearly gapless cell's index can be a fifth from the others'.", "check_against_measurements": {"summary": "Against measurements on chalcogenide films and glasses, this method's mean error, and its root-mean-square error in a change, were: density 3% low and 4% (32 cases, and 1 with no value); Young's modulus 14% low and 20% (32 cases); index 7% high and 11% (18 cases); dielectric constant κ 4% high and 24% (8 cases, and 2 with no value); Tauc gap 22% low and 29% (27 cases). Over amorphous materials of all sorts, they were 1% high and 2% for 50 bond lengths, and 1% high and 13% for 53 coordination numbers. Between like materials the Tauc gap did no better than predicting no change. There were too few cases to judge dielectric constant κ. No formation energy or thermal conductivity was compared.", "properties": {"density": {"bar": "met", "least_change_taken_as_resolved": "10%"}, "Young's modulus": {"bar": "missed, with an error in a change of 20%, against a bar of 13% and 44% for predicting no change", "least_change_taken_as_resolved": "22%"}, "refractive index": {"bar": "missed, with an error in a change of 11%, against a bar of 3.5% and 22% for predicting no change", "least_change_taken_as_resolved": "13%"}, "mean bond length": {"bar": "missed, with an error in a change of 2.7% among films, against a bar of 2% and 22% for predicting no change", "least_change_taken_as_resolved": "4%"}, "mean coordination number": {"bar": "missed, with an error in a change of 13% (15% among films), against a bar of 10% and 69% for predicting no change", "least_change_taken_as_resolved": "17%"}}, "failed": {"Tauc gap, between like materials": "an error in a change of 29%, against a bar of 9% and 24% for predicting no change"}}, "remarks": ["Tauc's line is fitted to the cells' mean r²SCAN spectrum of independent electrons, raised by that much, where α is 100,000 to 400,000 cm⁻¹."], "density_g_per_cm3": {"mean": 4.386, "standard_error": 0.034, "cells": 6}, "youngs_modulus_gpa": {"mean": 18.586, "standard_error": 0.852, "cells": 6}, "refractive_index": {"mean": 2.819, "standard_error": 0.038, "cells": 4}, "static_dielectric_constant": {"mean": 11.356, "standard_error": 0.496, "cells": 4}, "tauc_gap_ev": {"mean": 1.379, "standard_error": 0.035, "cells": 4}, "mean_coordination": {"mean": 2.703, "standard_error": 0.009, "cells": 6}, "mean_bond_length_angstrom": {"mean": 2.414, "standard_error": 0.002, "cells": 6}, "formation_energy_ev_per_atom": {"mean": -0.128, "standard_error": 0.003, "cells": 6}, "reuss_lower_bound_on_youngs_modulus_gpa": 15.15, "neighbours": {"As": {"As": {"number": 1.053, "median_distance_angstrom": 2.502}, "Ge": {"number": 0.632, "median_distance_angstrom": 2.488}, "Se": {"number": 1.316, "median_distance_angstrom": 2.423}}, "Ge": {"As": {"number": 0.444, "median_distance_angstrom": 2.488}, "Ge": {"number": 0.173, "median_distance_angstrom": 2.518}, "Se": {"number": 3.173, "median_distance_angstrom": 2.389}}, "Se": {"As": {"number": 0.463, "median_distance_angstrom": 2.423}, "Ge": {"number": 1.586, "median_distance_angstrom": 2.389}}}, "spectrum": {"note": "Near and below the gap it includes the defect states that so fast a quench leaves.", "photon_energy_ev": [0.4, 0.9, 1.4, 1.9, 2.4, 2.9, 3.4, 3.9, 4.4], "epsilon_2": [0.0, 0.003, 0.225, 1.854, 4.083, 6.154, 7.21, 7.82, 8.587]}, "notes_on_the_results": {"remarks": ["HSE06's highest filled and lowest empty levels at Γ, which may be a defect's, lie 1.55, 1.00, 1.44, 1.39 eV apart in the cells. It puts the six levels on each side of the gap 0.48 eV further apart, on average, than r²SCAN does.", "The cells' own indices are 2.889, 2.834, 2.842, 2.708, and those cells' mean density is 4.402 g/cm³."]}, "run_times": ["melt and quench on a learned NEP in LAMMPS, and an anneal on PET-MAD-S 1.6, 6 runs (96 to 104 atoms): 744 to 1,178 s each on 4 vCPUs (AMD EPYC, Intel Xeon).", "r²SCAN+rVV10 relaxation in VASP, 6 runs (96 to 104 atoms): 502 to 2,324 s each on 16 vCPUs (AMD EPYC, Intel Xeon).", "r²SCAN response to a field in VASP, 4 runs (96 to 104 atoms): 1,009 to 3,881 s each on 16 vCPUs (AMD EPYC, Intel Xeon).", "r²SCAN+rVV10 force constants in VASP, 4 runs (96 to 104 atoms): 433 to 728 s each on 16 vCPUs (AMD EPYC, Intel Xeon).", "r²SCAN+rVV10 elastic constants in VASP, 6 runs (96 to 104 atoms): 774 to 1,220 s each on 16 vCPUs (AMD EPYC).", "HSE06 levels in VASP, 4 runs (96 to 104 atoms): 167 to 208 s each on 16 vCPUs (AMD EPYC, Intel Xeon).", "r²SCAN optical spectrum in VASP, 4 runs (96 to 104 atoms): 348 to 628 s each on 16 vCPUs (AMD EPYC, Intel Xeon)."]}